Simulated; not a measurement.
{"formula": "ClF3", "space_group": "Pnma", "property": "band gap", "method": {"name": "HSE06, without phonons or spin–orbit coupling, but for the values that name the coupling", "program": "dft", "known_error": "In our tests on crystals of molecules or rare-gas atoms, HSE06's gap was 2 to 4.6 eV narrower than our G₀W₀'s and 3.8 narrower than one measured band gap, though 0.3 above one edge of absorption."}, "notes": ["HSE06's band edges were sought on its k-mesh, at points where the ground state's bands lie at or near their edges, and where its own levels pointed to a narrower gap. So a place that symmetry doesn't fix is usually taken from those bands, and is only rough.", "Coordinates of k are in the reciprocal axes of the conventional cell."], "structure": {"cell": {"a": 8.472, "b": 6.02, "c": 4.336}, "sites": [["Cl", "4c", 0.16, 0.25, 0.1109], ["F", "4c", 0.0432, 0.25, 0.4044], ["F", "8d", 0.1525, 0.5376, 0.1283]], "relaxed_in": "r²SCAN+rVV10", "starting_structure": "a calculated one from the Materials Project"}, "values": {"band_gap_eV": 4.88, "gap_type": "indirect, but nearly direct", "valence_top_at": "near k = (0, 0, 0.26)", "conduction_bottom_at": "near k = (0, 0.31, 0.38)", "least_direct_gap_eV": 4.9, "least_direct_gap_at": "near k = (0, 0.27, 0.36)", "band_gap_with_spin_orbit_eV": 4.87}, "ground_state": {"method": "r²SCAN+rVV10", "program": "dft", "energy_above_hull_meV_per_atom": 0, "band_gap_eV": 3.22, "magnetic_order": "none"}, "notes_on_the_results": {"notes": ["The gap with spin–orbit coupling is HSE06's, less the 0.01 eV that the coupling takes from the gap in r²SCAN on this structure."]}, "run_times": {"this_property": ["HSE06 single point with band energies (16 atoms, 45 k-points, bands at 10 k-points): 18 s on 16 vCPUs (AMD EPYC).", "r²SCAN single point, 2 runs (16 atoms): 8 s (54 k-points) and 16 s (180 k-points) on 4 vCPUs (AMD EPYC).", "r²SCAN single point with band energies (16 atoms, 54 k-points, bands at 72 k-points): 10 s on 16 vCPUs (AMD EPYC).", "r²SCAN single point with band energies, 2 runs (16 atoms, 54 k-points): 12 s (bands at 16 k-points) and 13 s (bands at 27 k-points) on 4 vCPUs (AMD EPYC).", "r²SCAN+SOC single point with band energies (16 atoms, 54 k-points, with a search for the band edges over many further k-points): 11 s on 16 vCPUs (AMD EPYC).", "Together these used 14 vCPU-minutes.", "Of these, the runs added for a study of the band edges with spin–orbit coupling (methods run: r²SCAN, r²SCAN+SOC) used 8.9 vCPU-minutes.", "A calculation may also rest on runs that weren't added for it."]}}